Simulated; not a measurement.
{"formula": "InAs", "space_group": "F-43m", "property": "a dopant's or impurity's charge states, levels and formation energy", "of": {"defect": "Na on In's site"}, "series": ["Guests on In's site in InAs (F-43m)", "Na on In's site in different crystals"], "results": {"r²SCAN+rVV10": {"method": {"name": "r²SCAN+rVV10 supercell at one k-point, searched from several starting structures in PBEsol, corrected for its size, and set against HSE06's band edges", "program": "VASP 6.6.1 for the supercells and the alignment of the band edges, and our DFT code for the host's permittivities, gap in HSE06 and competing phases, with our own scripts for the search, the relaxations and the size correction", "known_error": "As it's run here, against 16 measured levels of s and p elements on a site (12 in Si or Ge), this method was 0.09 eV off on average, or 7% of the gap (34% at worst), where guessing mid-gap is 31% off. That passed our mark. It gave no value for 2 more. For impurities of all sorts it missed our pass mark in Ge, since it lacked over a fifth of the levels and it often mistook the change from one guest to another: 29 levels were 24% of the gap off on average, and mostly too high. The tests of the method as it's run here weren't blind: the calculation, and our rules for which values count, were refined after results on those cases had been seen, though nothing was fitted to them. Formation energies were checked only for 8 interstitial 3d metals in Si, and were 0.43 eV (16%) from measured ones on average, and mostly too low.", "formation_energies": "They are VASP's, all raised by 0.03 eV, which is our DFT code's difference from it on single points at a charge of −1, each with its own elements. That is because VASP's PAW files here are lighter."}, "values": {"host_band_gap_in_HSE06_eV": 0.43, "stable_charges": [0, -1], "further_charges_may_be_stable": true, "transition_levels": [{"charges": "0/-1", "above_valence_band_eV": 0.13, "below_conduction_band_eV": 0.29, "kind": "probably a shallow acceptor"}], "formation_energy_with_fermi_level_at_valence_band_top_eV": {"0": 2.44, "-1": 2.57}, "formation_energy_with_fermi_level_in_mid_gap_eV": 2.36, "growth_for_these_energies": {"favours_the_defect": "most", "chemical_potentials_from_elements_at_0_K_eV": {"Na": -0.94, "In": -0.65}, "in_equilibrium_with": ["solid NaAs from the Materials Project"]}, "unpaired_electrons": {"0": null, "-1": 1}}, "bader_charges": {"method": "Bader's partition of r²SCAN+rVV10's density in our DFT code, on VASP's structures and spins, in units of e. They are usually much smaller than formal charges.", "by_the_cell's_charge": {"0": {"guest": 0.8, "atom_that_it_replaces": 0.84, "nearest_neighbours": [{"element": "As", "count": 4, "mean_charge": -0.84, "in_the_perfect_crystal": -0.84}]}, "−1": {"guest": 0.79, "atom_that_it_replaces": 0.84, "nearest_neighbours": [{"element": "As", "count": 4, "mean_charge": -0.89, "in_the_perfect_crystal": -0.84}]}}}, "second_code": {"method": "Our DFT code repeated the stable states in r²SCAN+rVV10 as single points on VASP's structures and spins, with its own PAW files and its own energies of the elements. It then searched each for a lower electronic state, with the spin free and the atoms held. The structures, the band edges, any change in a larger supercell and any hydrogen-like estimate are taken from the first calculation, so those aren't checked.", "levels_above_valence_band": {"(0/−1)": {"VASP_eV": 0.13, "dft_eV": 0.13, "difference_as_percent_of_the_gap": -0.2}}, "formation_energy_from_the_elements_in_mid_gap": {"VASP_eV": 2.03, "dft_eV": 2.06, "difference_as_percent": 1.6}, "search_by_charge": {"0": "It found no state more than 0.05 eV lower.", "−1": "It found no state more than 0.05 eV lower."}}}, "HSE06": {"method": {"name": "HSE06 supercell at one k-point, with the atoms relaxed from where r²SCAN+rVV10 left them after a search in PBEsol, and corrected for its size", "program": "Our DFT code, after the semilocal runs in VASP 6.6.1, with our own scripts for the search, the relaxations and the size correction", "known_error": "As it's run here, against 18 measured levels of s and p elements on a site (13 in Si or Ge), this method was 0.08 eV off on average, or 9% of the gap (36% at worst), and mostly too high, where guessing mid-gap is 32% off. That passed our mark. For impurities of all sorts it missed our pass mark in Ge, since it lacked over a fifth of the levels and it often mistook the change from one guest to another: 30 levels were 24% of the gap off on average, and mostly too high. The tests of the method as it's run here weren't blind: the calculation, and our rules for which values count, were refined after results on those cases had been seen, though nothing was fitted to them."}, "values": {"host_band_gap_eV": 0.43, "stable_charges": null, "transition_levels": [{"charges": "0/-1", "above_valence_band_eV": null, "below_conduction_band_eV": null}]}}, "DD-RSH-CAM": {"method": {"name": "DD-RSH-CAM supercell at one k-point, with the atoms relaxed from where r²SCAN+rVV10 left them after a search in PBEsol, and corrected for its size", "program": "Our DFT code, after the semilocal runs in VASP 6.6.1, with our own scripts for the search, the relaxations and the size correction", "known_error": "As it's run here, against 16 measured levels of s and p elements on a site (13 in Si or Ge), this method was 0.10 eV off on average, or 10% of the gap (42% at worst), and mostly too high, where guessing mid-gap is 31% off. That passed our mark. It gave no value for 2 more. For impurities of all sorts it missed our pass mark in Ge, since it lacked over a fifth of the levels and it often mistook the change from one guest to another: 30 levels were 23% of the gap off on average, and mostly too high. The tests of the method as it's run here weren't blind: the calculation, and our rules for which values count, were refined after results on those cases had been seen, though nothing was fitted to them."}, "values": {"host_band_gap_eV": 0.53, "stable_charges": null, "transition_levels": [{"charges": "0/-1", "above_valence_band_eV": null, "below_conduction_band_eV": null}]}}}, "agreement": "This defect has settled charges or levels only in r²SCAN+rVV10, so no other functional confirms them.", "formation_energy_from_the_elements_in_mid_gap": {"about": "The guest comes from its element at 0 K, and any atom that it replaces returns to its own, so no compound limits their chemical potentials. The Fermi level is in the middle of HSE06's gap, and each method has its own lowest charge there. The elements have r²SCAN's structures and magnetic orders in each method, but for weak moments and moves worth under 0.05 eV, and any change that r²SCAN found in a larger supercell is added in each. Unless it's noted otherwise, the r²SCAN and rev-vdW-DF2 values are VASP's, shifted by our DFT code's difference from it on single points in r²SCAN. The HSE06 value comes from the same code and supercells as its levels, with no dispersion forces. The rev-vdW-DF2 value comes from single points in VASP on r²SCAN's structures and spins, at each charge within 0.5 eV of the lowest in r²SCAN. HSE06's and rev-vdW-DF2's formation energies haven't been checked against measurements.", "r²SCAN+rVV10": {"program": "VASP, shifted towards our DFT code", "charge": -1, "energy_eV": 2.06}, "HSE06": {"no_value": "It isn't settled in this method."}, "rev-vdW-DF2": {"program": "VASP, shifted towards our DFT code", "charge": -1, "energy_eV": 1.93}, "agreement": {"on_the_sign": "they agree", "spread_eV": 0.13, "spread_as_percent_of_the_mean_size": 7}}, "explaining_quantities": {"about": "These are for the first supercell, and the charges that came out stable, except those whose energy is only an estimate. Each functional relaxes from the last one's structure, and stops once it's predicted to gain under 8 meV more (16 in r²SCAN, after its first step), so distances may be a few hundredths of an Å off its own minimum, or still the last one's. One k-point can split bonds that should be equal, by as much as 6% for a soft centre in a narrow gap, and so a splitting of that size doesn't show a real distortion. A guest's move off its site may be false too. Orbitals are Kohn–Sham ones at the supercell's one k-point, which misses the band edges, and count from that functional's own valence-band top with no correction for the cell's charge, so they aren't transition levels. The nearest atoms needn't all be bonded.", "host_band_edges_on_r²SCAN+rVV10's_structure_with_the_mean_potentials_aligned": {"r²SCAN+rVV10": {"valence_band_top_eV": 0.0, "conduction_band_bottom_eV": 0.13}, "HSE06": {"valence_band_top_eV": -0.16, "conduction_band_bottom_eV": 0.26}}, "host_static_permittivity_in_HSE06_principal_values": [14.7, 14.7, 14.7], "r²SCAN+rVV10": {"moments_and_shares": "within VASP's atomic spheres", "nearest_atoms_of_the_replaced_atom_Å": {"As": [2.63, 2.63, 2.64, 2.64]}, "by_charge": {"0": {"is_settled": false, "nearest_atoms_Å": {"As": [2.71, 2.71, 2.77, 2.79]}, "guest_off_its_site_Å": 0.78, "largest_move_of_a_host_atom_Å": 0.43, "the_cell's_moment_μB": 0, "highest_filled_orbital": {"eV": -0.2, "percent_on_the_guest": 1}, "lowest_empty_orbital": {"eV": 0.17, "percent_on_the_guest": 1}}, "-1": {"nearest_atoms_Å": {"As": [2.67, 2.67, 2.73, 2.74]}, "guest_off_its_site_Å": 0.58, "largest_move_of_a_host_atom_Å": 0.32, "the_cell's_moment_μB": 1, "moment_on_the_guest_μB": 0.01, "highest_filled_orbital": {"eV": 0.04, "percent_on_the_guest": 1}, "lowest_empty_orbital": {"eV": 0.31, "percent_on_the_guest": 2}}}}, "HSE06": {"moments_and_shares": "Hirshfeld's and Voronoi's, in our DFT code", "nearest_atoms_of_the_replaced_atom_Å": {"As": [2.63, 2.63, 2.64, 2.64]}, "by_charge": {"0": {"is_settled": false, "nearest_atoms_Å": {"As": [2.79, 2.79, 2.79, 2.8]}, "guest_off_its_site_Å": 0.65, "largest_move_of_a_host_atom_Å": 0.47, "the_cell's_moment_μB": 0, "highest_filled_orbital": {"eV": -0.2, "percent_on_the_guest": 1}, "lowest_empty_orbital": {"eV": 0.53, "percent_on_the_guest": 7}}, "-1": {"is_settled": false, "nearest_atoms_Å": {"As": [2.69, 2.69, 2.73, 2.75]}, "guest_off_its_site_Å": 0.54, "largest_move_of_a_host_atom_Å": 0.32, "the_cell's_moment_μB": 1, "moment_on_the_guest_μB": 0.04, "highest_filled_orbital": {"eV": -0.06, "percent_on_the_guest": 2}, "lowest_empty_orbital": {"eV": 0.55, "percent_on_the_guest": 6}}}}, "DD-RSH-CAM": {"moments_and_shares": "Hirshfeld's and Voronoi's, in our DFT code", "nearest_atoms_of_the_replaced_atom_Å": {"As": [2.63, 2.63, 2.64, 2.64]}, "by_charge": {"0": {"is_settled": false, "nearest_atoms_Å": {"As": [2.73, 2.74, 2.78, 2.79]}, "guest_off_its_site_Å": 0.73, "largest_move_of_a_host_atom_Å": 0.44, "the_cell's_moment_μB": 0, "highest_filled_orbital": {"eV": -0.2, "percent_on_the_guest": 2}, "lowest_empty_orbital": {"eV": 0.5, "percent_on_the_guest": 6}}, "-1": {"is_settled": false, "nearest_atoms_Å": {"As": [2.67, 2.67, 2.72, 2.73]}, "guest_off_its_site_Å": 0.56, "largest_move_of_a_host_atom_Å": 0.32, "the_cell's_moment_μB": 1, "moment_on_the_guest_μB": 0.04, "highest_filled_orbital": {"eV": -0.04, "percent_on_the_guest": 2}, "lowest_empty_orbital": {"eV": 0.63, "percent_on_the_guest": 6}}}}}, "structure": {"host": {"relaxed_in": "r²SCAN+rVV10", "relaxed_by": "our DFT code", "cell": {"a": 6.082}, "sites": [["In", "4a", 0, 0, 0], ["As", "4c", 0.25, 0.25, 0.25]], "starting_structure": "a measured one from the Crystallography Open Database"}, "defect_in_r²SCAN+rVV10": {"supercell_vectors_Å": [[9.123, 0.0, -9.123], [0.0, 9.123, -9.123], [9.123, 9.123, 0.0]], "the_16_nearest_atoms_from_the_guest_by_charge_Å": {"0, not settled": [["As", -1.77, -0.93, 1.83], ["As", 1.83, -0.93, -1.76], ["As", -1.29, 2.09, -1.29], ["As", 1.33, 2.06, 1.33], ["In", 0.08, -2.3, -3.12], ["In", -3.12, -2.3, 0.08], ["In", -0.02, -2.3, 3.18], ["In", 3.18, -2.3, -0.01], ["In", -2.93, 0.87, -2.93], ["As", -1.46, -3.71, -1.46], ["As", 1.53, -3.71, 1.53], ["In", 2.98, 0.86, 2.98], ["In", 3.13, 0.9, -3.05], ["In", -3.06, 0.9, 3.12], ["In", -0.02, 3.72, -2.89], ["In", -2.89, 3.73, -0.01]], "-1": [["As", 1.75, -1.1, -1.68], ["As", -1.69, -1.1, 1.75], ["As", -1.34, 1.96, -1.34], ["As", 1.38, 1.93, 1.38], ["In", 0.07, -2.5, -3.08], ["In", -3.09, -2.5, 0.07], ["In", -0.01, -2.49, 3.15], ["In", 3.15, -2.49, 0.0], ["In", -2.94, 0.68, -2.94], ["In", 3.0, 0.67, 3.0], ["In", 3.11, 0.64, -3.04], ["In", -3.04, 0.64, 3.1], ["As", -1.48, -3.94, -1.48], ["As", 1.54, -3.94, 1.54], ["In", -0.02, 3.55, -2.92], ["In", -2.92, 3.55, -0.01]]}}}, "notes": {"on all the methods": ["Charges from 0 to −2 were calculated, in a supercell of 54 atoms whose images lie 12.9 Å apart. There, at one mean-value k-point, away from Γ, VASP relaxed 25 defect structures with PBEsol, and then, with r²SCAN+rVV10, the best at each charge that the defect held. A relaxation stops, often at its first step in the second functional, once it is predicted to gain under 4 meV more in the first or 8 meV in the second (16 after its first step), and that gain is counted. One that runs out of steps may have up to 50 meV left. The size correction (after Kumagai and Oba) uses a static permittivity of 14.7, from our DFT code's perturbation theory with HSE06. Of the structures in PBEsol, 12 began from random distortions, at charges of 0, −1 and −2. Where PBEsol left other forms near the best there, the lowest few were relaxed in r²SCAN+rVV10 too. Last, two in PBEsol began from the best structure of a nearby charge. That stage found no clearly lower state that is counted.", "With r²SCAN+rVV10, VASP also ran the states that are stable or nearly so in a larger supercell, of 128 atoms whose images lie 17.2 Å apart, but not every run there finished and came to rest. So they all keep the first cell's energies.", "The closed shell at a charge of −2 didn't come out stable, but may be, since in r²SCAN the size correction and the valence-band top's move to HSE06's come to over two thirds of its level's height.", "This Na has no valence electron left to give once the defect's charge is −2, so at 0 the further holes are on the host's atoms.", "Only the nearest neighbours are listed, so longer bonds may be left out.", "Every value leaves out spin–orbit coupling, which in r²SCAN+rVV10 narrows the host's gap by 0.11 eV (80%).", "The host was relaxed with its symmetry kept. On a coarser k-mesh that both codes took, VASP's gap with the supercell's PAW files differs from our DFT code's in HSE06 by −0.006 eV (−1.5%), and in DD-RSH-CAM by −0.042 eV (−7.8%). The conduction-band bottom is set by our DFT code's gap, so depths below it from VASP's cells would change by as much against VASP's own.", "DD-RSH-CAM's share of exact exchange comes from the electronic permittivity in HSE06, since r²SCAN nearly closes the gap, and wasn't made self-consistent. Fitted to the screening in the random-phase approximation on r²SCAN's bands, its inverse range is 1.17 Å⁻¹.", "Spin–orbit coupling closes the host's gap in r²SCAN, or nearly does, and may invert its bands, so that gap's change may understate how far the edges move.", "The search can still miss a lower structure. In 91 settled defects of a random sample, twelve further random starting structures at each charge that they held lowered the least energy at some Fermi level by over 0.1 eV in 11, in r²SCAN's first supercell. The median of those falls was 0.4 eV (17% of the gap), and the largest 1.9 eV. Counting unstable charges too, 27 of 424 states fell by over 0.1 eV. This record's values include no such further random structures.", "These energies are the first supercell's alone, at one k-point. ", "To scale any error here, 0.1 eV is 23% of this crystal's gap in HSE06. The tests and other runs of ours that the methods' notes cite mostly used earlier builds of the programs."], "on r²SCAN+rVV10": ["Aligned by the mean electrostatic potential, HSE06's valence-band top lies 0.16 eV below r²SCAN+rVV10's, and its conduction-band bottom 0.14 eV above r²SCAN+rVV10's, whose gap is 0.13 eV with the supercell's settings. Unless it is said below, a deep level stays put while those edges move, so its depth changes by that edge's shift.", "At a charge of 0 and −1 the hole has a wide orbital made of the band's own states, so that hole's energy is counted from the valence-band top, and moves with it from r²SCAN to HSE06.", "At a charge of −1, with one unpaired electron and 59% of the atoms' spin on three As, it has 4 As at 2.67 to 2.74 Å, where In had 4 As at 2.63 Å, and lies 0.6 Å off the site. At a charge of 0, it has 4 As at 2.71 to 2.79 Å, where In had 4 As at 2.63 Å, and lies 0.8 Å off the site.", "The spin isn't settled, since with two unpaired electrons the charge of 0 lies only about 0.11 eV higher than with none. No run was made at a positive charge, since the search stops where PBEsol shows no level of the defect's own for more holes, so such a state isn't ruled out.", "With the Fermi level at the valence-band top, the formation energy is 3.04 eV at a charge of −2. By these runs that charge is never stable, and in a larger cell the defect may not keep it.", "The level (0/−1) is probably shallow, since nearly all of its depth is the correction for the cell's size.", "The chemical potentials rest on energies at 0 K in r²SCAN+rVV10, by our DFT code, of the elements, the host and any competing phases, each relaxed within its symmetry and searched for lower magnetic states in small cells. Those phases were picked from lists of known and predicted crystals by earlier calculations and learned potentials' estimates, so one may have been missed. Unmeasured cells that seem to be only the host with a little of the guest weren't counted.", "The formation energy depends only on the difference between the two chemical potentials, and other pairs may give the same."], "on HSE06": ["Our DFT code then relaxed the perfect cell and four of the defect's structures in HSE06, on the same lattice but without dispersion forces. The perfect cell's atoms hardly moved. The valence-band top is the perfect cell's highest level, moved by HSE06's step from its k-point to the true top, and the gap of 0.4 eV is HSE06's by our DFT code.", "A carrier is widely spread in the hybrid. Such an electron's level is less sure. The levels beside a charge of −1 aren't settled.", "At each structure's end our DFT code searched for a lower electronic state, with the net spin free. The atoms were held in that search, so it can miss a state that is lower only once they have moved. At a charge of 0 the state that counts is that search's, with opposed moments and no net spin, and lies 0.08 eV below the state with no net spin from which the search began, which is part of its gain on relaxing.", "As the Fermi level rises through the gap, the defect's charge seems to go from 0 to −1. (0/−1) isn't settled, and came out 0.22 eV above the valence-band top and 0.20 eV below the conduction-band bottom. No positive state was found to be stable in the gap.", "Counting from the valence-band top, the study from r²SCAN+rVV10's energies, in the same gap, has (0/−1) at 0.13 eV.", "At a charge of −1, with one unpaired electron and 66% of the atoms' spin on three As, it has 4 As at 2.69 to 2.75 Å, where In had 4 As at 2.63 Å, and lies 0.5 Å off the site. At a charge of 0, it has 4 As at 2.79 Å, where In had 4 As at 2.63 Å, and lies 0.6 Å off the site.", "The defect's own relaxation in HSE06 gained 0.11 eV at 0, 0.02 eV at −1 and 0.04 eV at −2. At a charge of −1 a carrier has a wide orbital, which in so small a cell gains up to 0.09 eV too much by exchange with itself, so it may be bound that much less.", "The following capture's numbers are only for information, and aren't settled, since its level isn't. At a charge of −1 the defect can capture a hole from the valence-band top, which frees 0.22 eV. The atoms then move, by 2.8 amu^½ Å in mass-weighted distance, and give 0.09 eV to phonons, so the emission peaks at 0.13 eV. They relax too little within the cell for the phonons' energy to be told from noise, but by a classical estimate the band is 0.16 eV wide at half its height at 300 K. As it came, that energy is 14 meV, for a Huang–Rhys factor of 6.4, which is only for information. The two states' parabolas cross 0.05 eV up, which is the classical barrier to capture without light. Any error in HSE06's gap passes into these energies.", "No run was made at a positive charge, since the search stops where PBEsol shows no level of the defect's own for more holes, so such a state isn't ruled out.", "The search can miss holes that are trapped on separate anions, and the hybrid was given a further start for them only where its notes say so, on one choice of atoms. So a state with several holes may lie lower than any here, by some tenths of an eV or more, which would move or add levels on the valence band's side."], "on DD-RSH-CAM": ["Our DFT code then relaxed the perfect cell and four of the defect's structures in DD-RSH-CAM, on the same lattice but without dispersion forces. The perfect cell's atoms hardly moved. The valence-band top is the perfect cell's highest level, moved by DD-RSH-CAM's step from its k-point to the true top, and the gap of 0.5 eV is DD-RSH-CAM's by our DFT code. DD-RSH-CAM's share of exact exchange falls from 100% at short range to 8% at long range, which is the inverse of the crystal's electronic permittivity, and is half way between at 0.4 Å.", "A carrier is widely spread in the hybrid. Such an electron's level is less sure. The levels beside a charge of −1 aren't settled.", "At each structure's end our DFT code searched for a lower electronic state, with the net spin free. The atoms were held in that search, so it can miss a state that is lower only once they have moved. At a charge of 0 the state that counts is that search's, with opposed moments and no net spin, and lies 0.04 eV below the state with no net spin from which the search began, which is part of its gain on relaxing.", "As the Fermi level rises through the gap, the defect's charge seems to go from 0 to −1. (0/−1) isn't settled, and came out 0.26 eV above the valence-band top and 0.27 eV below the conduction-band bottom. No positive state was found to be stable in the gap.", "Counting from the valence-band top, the study from r²SCAN+rVV10's energies, in HSE06's gap of 0.4 eV, has (0/−1) at 0.13 eV. That puts (0/−1) 0.29 eV below HSE06's conduction-band bottom.", "At a charge of −1, with one unpaired electron and 65% of the atoms' spin on three As, it has 4 As at 2.67 to 2.73 Å, where In had 4 As at 2.63 Å, and lies 0.6 Å off the site. At a charge of 0, it has 4 As at 2.73 to 2.79 Å, where In had 4 As at 2.63 Å, and lies 0.7 Å off the site.", "The defect's own relaxation in DD-RSH-CAM gained 0.05 eV at 0, 0.01 eV at −1 and 0.03 eV at −2. At a charge of 0 and −1 a carrier has a wide orbital, which in so small a cell gains up to 0.14 eV too much by exchange with itself, so it may be bound that much less.", "The following capture's numbers are only for information, and aren't settled, since its level isn't. At a charge of 0 the defect can capture an electron from the conduction-band bottom, which frees 0.27 eV. The atoms then move, by 2.7 amu^½ Å in mass-weighted distance, and give 0.09 eV to phonons, so the emission peaks at 0.19 eV. They relax too little within the cell for the phonons' energy to be told from noise, but by a classical estimate the band is 0.16 eV wide at half its height at 300 K. As it came, that energy is 15 meV, for a Huang–Rhys factor of 6.0, which is only for information. The two states' parabolas cross 0.10 eV up, which is the classical barrier to capture without light. Any error in DD-RSH-CAM's gap passes into these energies.", "No run was made at a positive charge, since the search stops where PBEsol shows no level of the defect's own for more holes, so such a state isn't ruled out.", "The search can miss holes that are trapped on separate anions, and the hybrid was given a further start for them only where its notes say so, on one choice of atoms. So a state with several holes may lie lower than any here, by some tenths of an eV or more, which would move or add levels on the valence band's side."]}, "run_times": ["HSE06 single point, with a search for lower states, in our DFT code (54 atoms): 202 s on 8 vCPUs (AMD EPYC).", "HSE06 relaxation, with a search for lower states, in our DFT code (54 atoms): 110 s on 8 vCPUs (AMD EPYC).", "HSE06 band edges of the host in our DFT code (2 atoms): 5 s on 16 vCPUs (AMD EPYC).", "HSE06 relaxation, with a search for lower states, in our DFT code, 4 runs (54 atoms): 18 to 21 s each on one H200.", "DD-RSH-CAM single point, with a search for lower states, in our DFT code (54 atoms): 654 s on 8 vCPUs (Intel Xeon).", "DD-RSH-CAM relaxation, with a search for lower states, in our DFT code (54 atoms): 127 s on 8 vCPUs (AMD EPYC).", "DD-RSH-CAM band edges of the host in our DFT code (2 atoms): 8 s on 16 vCPUs (AMD EPYC).", "DD-RSH-CAM relaxation, with a search for lower states, in our DFT code, 4 runs (54 atoms): 29 to 34 s each on one H200.", "HSE06 single point, with a search for lower states, in our DFT code (54 atoms): 14 s on one H200.", "DD-RSH-CAM single point, with a search for lower states, in our DFT code (54 atoms): 16 s on one H200.", "HSE06 single point of a reference in our DFT code, 2 runs (1 atoms): 14 to 15 s each on 8 vCPUs (AMD EPYC).", "r²SCAN+rVV10 single point, with a search for lower states, in our DFT code, 3 runs (54 atoms): 91 to 123 s each on 8 vCPUs (AMD EPYC, Intel Xeon).", "r²SCAN+rVV10 single point of a reference in our DFT code, 2 runs (1 atoms): 3 s each on 8 vCPUs (AMD EPYC)."]}